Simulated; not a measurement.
{"formula": "Ta3N5", "space_group": "Cmcm", "property": "point defect", "of": {"defect": "Ge on Ta's site", "site": ["Ta", "8f", 0, 0.1334, 0.56]}, "method": {"name": "r²SCAN supercell at one k-point, searched from several starting structures in PBEsol, corrected for its size, and set against HSE06's band edges, with the energies of the states that are stable or nearly so from a larger supercell of 160 atoms", "program": "VASP 6.6.1, with our DFT code for the band edges and the permittivity, and pydefect 0.10.1 for the correction", "known_error": "Twenty-four acceptors' levels were 0.26 eV from measured ones on average, and mostly too deep; formation energies were 0.5 eV off for Schottky and Frenkel pairs, nearly all in halides, and a like calculation of neutral oxygen vacancies was 0.8 eV off; those tests had no larger supercell, with which 21 acceptors' error fell from 0.22 to 0.16 eV."}, "notes": ["The remaining notes are on the crystal's structure and ground state.", "The gap in r²SCAN is typically 20 to 30% too narrow, by our tests."], "caution": "Some of these results are doubtful; see the notes after them.", "values": {"host_band_gap_eV": 2.24, "stable_charges": null, "transition_levels": [{"charges": "+3/+2", "above_valence_band_eV": 0.78, "below_conduction_band_eV": 1.46}, {"charges": "+2/+1", "above_valence_band_eV": null, "below_conduction_band_eV": null}, {"charges": "+1/-1", "above_valence_band_eV": null, "below_conduction_band_eV": null}], "formation_energy_with_fermi_level_at_valence_band_top_eV": {"+3": 1.07, "+2": 1.85, "+1": null, "-1": 4.49}, "formation_energy_with_fermi_level_in_mid_gap_eV": 3.37, "growth_for_these_energies": {"chemical_potentials_from_elements_at_0_K_eV": {"Ge": 0.0, "Ta": -1.7}, "in_equilibrium_with": ["elemental Ge", "solid TaN from the Materials Project"]}, "unpaired_electrons": {"+3": 0, "+2": 1, "+1": 0, "-1": 0}}, "structure": {"cell": {"a": 3.873, "b": 10.26, "c": 10.296}, "sites": [["Ta", "4c", 0, 0.1968, 0.25], ["Ta", "8f", 0, 0.1334, 0.56], ["N", "4c", 0, 0.7631, 0.25], ["N", "8f", 0, 0.047, 0.1188], ["N", "8f", 0, 0.3079, 0.0741]], "relaxed_in": "r²SCAN", "starting_structure": "a measured one from the Crystallography Open Database"}, "ground_state": {"method": "r²SCAN", "program": "our DFT code", "energy_above_hull_meV_per_atom": 0, "magnetic_order": "none"}, "notes_on_the_results": {"notes": ["Charges from +3 to −1 were calculated, in a supercell of 80 atoms whose images lie 10.3 Å apart. There, at one mean-value k-point, away from Γ, VASP relaxed 61 defect structures with PBEsol, and then, with r²SCAN, the best at each charge that the defect held. A relaxation stops, often at its first step in the second functional, once it is predicted to gain under 4 meV more in the first or 8 meV in the second, and that gain is counted. One that runs out of steps may have up to 50 meV left. The size correction (after Kumagai and Oba) uses a static permittivity of 33 to 56 by axis. Each of two sites of Ta had its own search through the charges. The numbers here are for the site Ta2, on which the defect costs least in r²SCAN, to within 0.05 eV, at a charge of +2.", "Aligned by the mean electrostatic potential, HSE06's valence-band top lies 0.43 eV below r²SCAN's, and its conduction-band bottom 0.22 eV above r²SCAN's, whose gap is 1.58 eV with the supercell's settings. These values leave out spin–orbit coupling, which hardly changes the ground state's gap. Unless it is said below, a deep level stays put while those edges move, so its depth changes by that edge's shift.", "With r²SCAN, VASP also relaxed the states that are stable or nearly so in a larger supercell, of 160 atoms whose images lie 12.9 Å apart, and corrected them likewise. That changed their energies by −0.21 eV at +3, −0.15 eV at +2, 0.00 eV at +1, +0.02 eV at 0 and +0.01 eV at −1. The results include those changes, while the structures and any other state's energy are the first cell's. Counting from the valence-band top, the first cell alone gave (+3/+2) at 0.71 eV; (+2/−1) at 0.83 eV. Not all of that is settled.", "At a charge of −1, it has 5 N at 1.85 to 2.30 Å, where Ta had 6 N at 1.95 to 2.26 Å (of which 1 N is now 2.58 Å away). At a charge of +2, with one unpaired electron and 76% of the atoms' spin on two N, it has 5 N at 1.89 to 1.99 Å, where Ta had 6 N at 1.95 to 2.26 Å (of which 1 N is now 3.09 Å away), and lies 0.3 Å off the site, and 2 N atoms have moved 0.7 to 0.8 Å off their sites, and two N have formed a bond of 1.37 Å. At a charge of +3, it has 5 N at 1.89 to 2.00 Å, where Ta had 6 N at 1.95 to 2.26 Å (of which 1 N is now 3.13 Å away), and lies 0.3 Å off the site, and 2 N atoms have moved 0.7 to 0.8 Å off their sites, and two N have formed a bond of 1.27 Å.", "By these energies the crystal can't form from N₂ at 1000 K and 1 bar (−1.03 eV for N), so the growth that needs the least of that gas is taken, whether or not it is the best.", "The levels on the other site are only for information, and are from r²SCAN's energies in the first supercell, counted from HSE06's valence-band top. On Ta1 it costs 0.21 eV more in mid-gap, and has (+3/−1) at 0.76 eV.", "The closed shell at a charge of +1 came out unstable beside a stable open one, from whose structure it wasn't started. So a lower form or spin of it may have been missed, and its energy and levels aren't settled.", "These numbers aren't settled, and are only for information. The charges that came out stable are +3, +2 and −1. With the Fermi level at the valence-band top, the formation energy came out at 3.80 eV at a charge of +1. Counted from the valence-band top, the runs put the level (+2/−1) at 0.88 eV.", "Its structure at a charge of +1 isn't described here, and may differ by bonds that are broken or made. This Ge has no valence electron left to give once the defect's charge is −1, so at +3 the further holes are on the host's atoms. Only the nearest neighbours are listed, so longer bonds may be left out. An element's sites are numbered in the order in which the structure lists them.", "This defect has no settled list of stable charges in r²SCAN, HSE06 or DD-RSH-CAM, so the functionals aren't compared on those, or on whether it has donor or acceptor levels. The one level that can be compared is (+3/+2): r²SCAN, HSE06 and DD-RSH-CAM put it 35%, 40% and 44% of the way up their gaps, and differ by 9% of the gap. Levels that aren't settled in r²SCAN, HSE06 or DD-RSH-CAM are left out of this comparison, and the functionals may differ more on those. These results aren't independent: each hybrid starts from r²SCAN's structures and spins and tries no other charge, and r²SCAN takes HSE06's band edges.", "Across a series of dopants on Ta's site in this crystal, r²SCAN and HSE06 agree on the trend of the levels that both give as values. Among 7 dopants, 10 pairs of those levels have the same charges and lie at least 5% of the gap apart in some functional, and both put 10 of these pairs in the same order. That leaves out any level that one of them doesn't settle, on which they may agree less. On whether a dopant can turn positive, negative, both or neither anywhere in the gap, they agree for 10 of the 10 whose stable charges both give. DD-RSH-CAM has too few of those levels to be compared."]}, "run_times": {"this_property": ["Our DFT code, r²SCAN single point (16 atoms, 48 k-points): 7 s on 4 vCPUs (AMD EPYC).", "Our DFT code, HSE06 single point with band energies (16 atoms, 81 k-points, bands at 10 k-points): 2.4 min on 16 vCPUs (AMD EPYC).", "Our DFT code, r²SCAN single point with band energies (16 atoms, 96 k-points, bands at 4 k-points): 10 s on 4 vCPUs (AMD EPYC).", "Our DFT code, r²SCAN DFPT Γ-point phonons, permittivity and Born charges with their ground state (16 atoms, 80 k-points, further k-points of its own for the field's response): 58 s on 16 vCPUs (Intel Xeon).", "pydefect, finite-size charge corrections, 78 runs: 2 to 4 s each on 4 vCPUs, summing to 3.5 min.", "Its runs, timed or not, include those on the perfect crystal, and any on an element, but not those behind its hull of competing phases."]}}